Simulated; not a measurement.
{"formula": "Ag8As", "space_group": "I4/mmm", "property": "orbital make-up of the electronic states", "method": {"name": "r²SCAN, with Löwdin's projections of the states", "program": "our DFT code", "known_error": "In our tests on 61 crystals, our DFT code and VASP agreed within 0.05 eV on a centre and 1 point on a share nine times in ten, but another choice of orbitals often changes a share by 10 to 60% of itself, and typically moves a centre by 0.1 eV, or by 0.3 for an early metal's d and 0.7 for a metal's p."}, "notes": ["Our DFT code projects the states on free atoms' orbitals, made orthogonal by Löwdin's method, and our own script averages over energy, so counts and shares are approximate.", "A shell's centre is the mean energy of the middle 80% of its filled states, over all its element's atoms, and its marks are the means around their 10% and 90% points. Its count includes its share of the bonds, so a formally empty shell has one too.", "Energies are from the Fermi level, and states are counted down to −12 eV, or −17 for As 4s and As 4p. A shell may have gaps between its marks, so its centre is a mean and needn't be a level. Weight in a distant band can pull a mark far out, and the centre too.", "Densities of states are of both spins, and are converged to about 5%, except beside narrow peaks and in dips. Those at the Fermi level are averaged over about 0.1 eV, so beside a steep edge they take in its tail."], "caution": "Some of these results are doubtful; see the notes after them.", "values": {"filled_shells": {"Ag 4d": {"electrons_per_atom": 9.9, "centre_eV": -4.73, "lower_mark_eV": -6.1, "upper_mark_eV": -3.4}, "As 4s": {"electrons_per_atom": 1.9, "centre_eV": -10.75, "lower_mark_eV": -11.8, "upper_mark_eV": -3.2}, "As 4p": {"electrons_per_atom": 4.0, "centre_eV": -3.31, "lower_mark_eV": -6.4, "upper_mark_eV": -0.5}}, "states_at_the_fermi_level_per_eV_per_atom": 0.28, "mean_states_per_eV_per_atom_in_ranges_from_the_fermi_level": {"−1.5 to 0 eV": 0.29, "−0.3 to 0 eV": 0.28, "0 to 0.3 eV": 0.26, "0 to 1.5 eV": 0.25}, "shares_at_the_fermi_level_percent": {"As 4p": 30, "Ag 4d": 15, "As 4s": 1, "the rest": 54}, "states_at_the_fermi_level_per_eV_per_atom_of_its_element": {"Ag 4d": 0.046, "As 4s": 0.03, "As 4p": 0.74}}, "structure": {"cell": {"a": 8.725, "c": 4.13}, "sites": [["Ag", "8h", 0.3326, 0.3326, 0], ["Ag", "8i", 0.3344, 0, 0], ["As", "2a", 0, 0, 0]], "relaxed_in": "r²SCAN", "starting_structure": "a calculated one from the Alexandria database"}, "ground_state": {"method": "r²SCAN", "program": "our DFT code", "energy_above_hull_meV_per_atom": 47, "magnetic_order": "none"}, "notes_on_the_results": {"notes": ["Within 1.5 eV of the Fermi level the density of states, per eV and atom and averaged over about 0.1 eV, is highest (0.35) at −0.65 eV. Within 1.5 eV of the Fermi level it is lowest (0.20) at +1.25 eV.", "The rest of the states lies in shells that aren't named, such as most elements' outer s, or in no orbital, as between the atoms. At the Fermi level it is so large that the named shells are a poor description. Most metals' empty p shells aren't projected on, so their neighbours' counts and shares take in part of that weight."]}, "run_times": {"this_property": ["Our DFT code, r²SCAN single point with density of states (9 atoms, 10×10×10 k-mesh, 18×18×18 k-mesh for the density of states): 34 s on 16 vCPUs (AMD EPYC)."]}}